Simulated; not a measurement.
{"step": "AlH3(N(CH3)3)* → AlH3* + N(CH3)3*", "covered_by": "PF3*, 3 in the cell, or 3.3 a nm²", "face": "CoAl(110)", "about": "Part of a network of reactions for the thermal atomic layer deposition of CoAl on itself. The slab was cut from the crystal at rev-vdW-DF2's lattice (a = 2.839 Å), and is 6.2 Å thick, with its lowest 50% of atoms held and Al and Co outermost. It's the face that NiAl and RhAl have lowest in rev-vdW-DF2, and its surface energy is 5% above that of CoAl's own lowest, (210), at the middle of the film's range of chemical potentials. In rev-vdW-DF2's tests of this slab with Cl, CO and an adatom, a finer k-mesh than the energies' moved an energy of adsorption by up to 0.02 eV (0.8%), a wider cell (where the site was the same) by 0.006 eV (0.3%), and more held layers by 0.04 eV (1.9%), where the percentages are of those energies' mean size. The clean slab has no moment in rev-vdW-DF2, but r²SCAN+rVV10 has a magnetic state that is 41 meV an atom lower, which isn't used.", "method": "Plane-wave PAW DFT in our DFT code. rev-vdW-DF2 made the structures and vibrations, from starts that learned potentials proposed, and r²SCAN+rVV10, optB88-vdW and RPBE are single points on those structures. optB88-vdW is close kin to rev-vdW-DF2, so their agreement shows little. RPBE has no dispersion, so it binds large fragments too weakly, to the slab and to each other. A star marks what is adsorbed. Energies are electronic, with no zero-point energy unless they say so. PET-MAD ran with D3 dispersion. The slab is Al32Co32, with its lowest 32 atoms held, in a cell of 0.91 nm² by 27.5 Å, with a dipole correction. Its k-mesh is 2×2 shifted for structures and 3×3 shifted for energies, which are extrapolated from a Gaussian smearing of 0.2 eV. Each energy had a search for lower electronic states. rev-vdW-DF2's also tested for a magnet, and the other methods have spin only where it found one. In a bond or a structure the slab's atoms are marked (s) and the layer's (l), and z is from the slab's highest atom under the layer alone. Atoms count as bonded within 1.22 times the sum of their covalent radii plus 0.1 Å, and hollows of different stacking aren't told apart. Wavenumbers are with the slab held still, so by the reduced mass the stretch of a bond to one of its atoms is too low, by up to about half where that atom is much the lighter. The layer is held still too, so the stretch of a heavy atom's bond to one of its light atoms can be several times too low. The layer's copies are spectators, and whatever the equation names is added to them. Every structure has that same count, which stay whole on the slab but are arranged anew, and its energy is taken against the layer alone, as its own search arranged it, which needn't be the lowest way. What is added can squeeze the spectators into the rest of a small cell, which can cost more than on a wide face at this coverage. Only a metal atom that is added, bare or in a complex, may bond to spectators, and not if one of its ligands is their like. Any other bond to one counts as another species, and so as another step. Whether such a layer would form, or last at a process's temperature, isn't tested here. Each reactant and product is at its lowest found, in a cell of its own with the whole layer. But AlH3(N(CH3)3)* was sought by landing the free molecule, so a lower form may lie behind a barrier. A path may pass through such a form, and the values still count from the given one.", "the_layer_alone_in_rev-vdW-DF2": {"copies_by_their_bonds": {"P to 1 Co": 3}}, "search": "The learned potential PET-MAD began 18 scans and 40 guesses with the bonds half made, tried tops in 32 further arrangements of the spectators, and refined the lowest. A further search put DFT's top on the clean face among the spectators. DFT tried only the lowest few paths, and a lower one may exist. Moves between sites, of the spectators too, are taken to be faster than the step.", "known_errors": ["Against 15 barriers of small molecules on Ru, Rh, Ir and NiAl, derived from measurements (three are those of functionals that match molecular beams, one of them RPBE), the mean absolute error was 0.41 eV (46% of the mean size) in rev-vdW-DF2, 0.50 (55%) in r²SCAN+rVV10, 0.35 (39%) in optB88-vdW and 0.16 (18%) in RPBE. On average rev-vdW-DF2 put the 7 from the gas 0.56 eV (77%) too low, the 5 splittings on the surface 0.29 eV (31%) too low and the 3 recombinations 0.28 eV (22%) too high. In rev-vdW-DF2, 29 differences between them of over 0.2 eV (0.87 on average) were 58% off, and 86% had the right sign. So rev-vdW-DF2 missed our pass mark (0.2 eV and 25%, with differences under 50% off and 85% right in sign). RPBE met it. Trends between faces are barely tested. No measured case had a halogen, a precursor or a large ligand, or was on Mo or a silicide.", "In all 26 whole reactions that were checked against tabulated enthalpies (of metal halides, carbonyls and RuO₄), all four methods put the way from the gaseous precursor to the film too far uphill, by a mean 1.6 to 1.9 eV a molecule (47% to 57% of the mean size). Their spread doesn't show this error, and how it's shared among the steps is unknown.", "That check is of clean faces. Among spectators only two values were checked, water's binding among O on Ru and CO's barrier to burning among O on Rh (with 0.44 of a layer, against the measured 0.5), and the mean absolute error was 0.18 eV (20% of the mean size) in rev-vdW-DF2, 0.33 (37%) in r²SCAN+rVV10, 0.18 (21%) in optB88-vdW and 0.27 (30%) in RPBE. These are too few for a pass.", "A lower arrangement may exist. A fragment that is no step's reactant has seldom had such a start.", "Of 161 random states and tops on covered faces, a search twice as long from another seed found one lower by over 0.1 eV for 29 (18%), by 1.12 eV at most, and only a higher one for 25. It found one for 1 of the 2 that had none.", "In 14 random cases with no spin in the narrower cells, VASP's r²SCAN+rVV10 gave the saddles' heights over their two ends within 0.008 eV of this program's on average (1.0% of their mean size), and 0.04 eV at worst."], "outcome": "On the lowest proposed path DFT found no saddle, and its products relaxed straight back to the reactants. The path may rise further, so the barrier is a lower bound for it. The top is no stationary point: DFT relaxed it with its reacting coordinates held where PET-MAD's path was highest, and with springs on any other bond within the adsorbate that was about to part.", "top_above_the_reactants_eV": {"covered": {"r²SCAN+rVV10": 1.2, "optB88-vdW": 1.07, "RPBE": 0.36}, "clean": {"rev-vdW-DF2": 0.77, "r²SCAN+rVV10": 0.88, "optB88-vdW": 0.76, "RPBE": 0.59}}, "top_above_the_free_molecule_eV": {"covered": {"r²SCAN+rVV10": -2.72, "optB88-vdW": -2.3, "RPBE": -1.63, "signs": "agree"}, "clean": {"rev-vdW-DF2": -2.67, "r²SCAN+rVV10": -3.04, "optB88-vdW": -2.53, "RPBE": -1.88}}, "entrance": "PET-MAD pressed the molecule through the layer onto the slab and lifted it off in several ways, and DFT relaxed only the highest point of the lowest one or two, with the height of its centre held and springs that keep its bonds from stretching far, which can raise it. A point whose layer then moved by over 0.8 Å is passed over, so the easiest way in may be lower. It lay 3.6 Å from the slab, and at -0.47 eV against the free molecule in rev-vdW-DF2. So no clear barrier over the gas was seen, but the potential may hide one further in. The layer moved by up to 0.4 Å in that relaxation, so a point further in may lie higher.", "rates": {"about": "By transition-state theory, at kT/h over the highest in free energy of the top and the two sides, with no tunnelling, diffusion or count of equivalent paths. Where two fragments meet, a constant is per site, and is to be multiplied by both coverages. The adsorbate's atoms vibrate harmonically on a rigid slab, with imaginary modes and those under 50 cm⁻¹ raised to that, which understates the entropy of what is loosely bound. They leave out the layer's own vibrations and the entropy of its arrangements. The products apart have no energy here, so no rise to them is counted.", "°C": [200, 300, 400], "forward": {"rev-vdW-DF2_zero_point_change_to_the_top_eV": -0.12, "rev-vdW-DF2_prefactor_over_the_top_at_300_°C_per_s": "1.9e+14", "log10_rate_constant_per_s": {"rev-vdW-DF2": [4.2, 6.1, 7.4], "r²SCAN+rVV10": [2.7, 4.8, 6.3], "optB88-vdW": [4.0, 5.9, 7.2], "RPBE": [11.6, 12.1, 12.6], "range": [8.9, 7.3, 6.3], "range_without_RPBE": [1.5, 1.3, 1.1]}}, "from_the_gas": {"about": "Of an ideal gas that is trapped at every collision, and then either leaves or takes this step, on 15 sites a nm². It assumes a free way to where the path begins, which may be a ready hole in the layer, so the real chance may be orders of magnitude lower.", "collisions_per_site_and_s_at_10_Pa": [8600.0, 7800.0, 7200.0], "log10_chance_per_collision_if_the_way_in_is_free": {"rev-vdW-DF2": [0.0, 0.0, 0.0], "r²SCAN+rVV10": [0.0, 0.0, 0.0], "optB88-vdW": [0.0, 0.0, 0.0], "RPBE": [0.0, 0.0, 0.0], "range": [0.0, 0.0, 0.0], "range_without_RPBE": [0.0, 0.0, 0.0]}}}, "in_rev-vdW-DF2": {"apart": {"AlH3(N(CH3)3)*": "Al to 2 Al and 2 Co; H to 1 Co (×2); H to 1 Al"}, "along_the_path": {"before": {"eV_against_the_top_on_the_structures_mesh": -1.04, "parting_Al1–N6_Å": 2.0, "bonded": "Al to 2 Al and 2 Co; H to 1 Co (×2); H to 1 Al"}, "top": {"eV_against_the_top_on_the_structures_mesh": 0.0, "parting_Al1–N6_Å": 3.94, "bonded": "Al to 2 Al and 2 Co; H to 1 Co (×2)"}}, "at_the_top": {"bonds_to_the_slab_Å": {"Al1–Co(s)": [2.33, 2.39], "Al1–Al(s)": [2.77, 2.92], "H15–Co(s)": [1.54], "H16–Co(s)": [1.54]}, "own_bonds_Å": {"C2–N6": 1.46, "N6–C7": 1.46, "N6–C11": 1.46, "Al1–H15": 1.89, "Al1–H16": 1.88, "Al1–H17": 1.57}, "bader_charge_e": 0.49, "bader_charges_e": {"Al1": 1.94, "C2": 0.34, "N6": -0.95, "C7": 0.34, "C11": 0.34}, "work_function_eV": {"the_layer_alone": 5.49, "with_it": 4.97}, "wavenumbers_cm-1": "19 35 51 57 94 105 122 189 248 258 278 283 291 308 349 416 416 433 519 793 818 899 1025 1026 1034 1082 1083 1149 1257 1259 1389 1390 1424 1430 1431 1433 1449 1456 1457 1743 1759 1945 2813 2814 2827 2973 2975 2988 3019 3022 3045", "to_the_nearest_spectators_Å": ["H16–P(l) 2.94", "Al1–F(l) 3.35", "Al1–P(l) 4.21"], "structure_Å": "Al1 0.00 0.00 1.84; C2 1.30 -1.08 5.74; H3 0.28 -0.82 5.41; H4 1.48 -2.13 5.50; H5 1.34 -0.96 6.84; N6 2.27 -0.23 5.06; C7 2.02 1.18 5.32; H8 2.10 1.43 6.40; H9 1.00 1.44 4.99; H10 2.73 1.80 4.76; C11 3.63 -0.60 5.43; H12 3.80 -0.50 6.53; H13 4.35 0.04 4.91; H14 3.82 -1.65 5.15; H15 1.21 1.40 1.44; H16 -0.66 -1.71 1.42; H17 -0.29 0.14 3.38; Al(s) 1.75 -1.28 -0.11; Al(s) -1.61 1.08 -0.13; Co(s) -0.75 -1.26 -0.04; Co(s) 0.89 1.06 -0.03; P(l) -2.52 -3.90 2.05; F(l) 1.39 -2.87 2.88; P(l) -4.05 1.13 2.02"}}, "doubts": ["Some of these results are doubtful; see the notes after them."], "notes_on_the_results": {"doubts": ["On PET-MAD 21 of 112 starts of AlH3(N(CH3)3)* on the clean face broke up, so it may split as it lands. Its state is only the lowest that stayed whole."]}, "run_times": ["a search for a fragment's layers with the learned potential PET-MAD (96 atoms): 2,030 s on 16 vCPUs (AMD EPYC).", "anneals by molecular dynamics, and relaxations with a learned potential, and not DFT (76 atoms): 91 s on one shared H100.", "relaxations with a learned potential, and not DFT (76 atoms): 1 s on one shared H100.", "rev-vdW-DF2 relaxation of a slab in our DFT code, 5 runs (76 atoms): 34 to 137 s each on 16 vCPUs (AMD EPYC, Intel Xeon).", "rev-vdW-DF2 single point on a slab in our DFT code, with a search for lower electronic states, 4 runs (76 to 93 atoms): 16 to 1,277 s each on 16 vCPUs (AMD EPYC, Intel Xeon).", "a search for a fragment's poses with the learned potential PET-MAD (81 atoms): 1,030 s on 16 vCPUs (AMD EPYC).", "a search for a step's saddles with the learned potential PET-MAD, 3 runs (81 to 93 atoms): 1,336 to 1,815 s each on 16 vCPUs (AMD EPYC, Intel Xeon).", "a search for a fragment's poses among spectators with the learned potential PET-MAD (93 atoms): 893 s on 16 vCPUs (AMD EPYC).", "rev-vdW-DF2 search for a saddle and its ends in our DFT code, with the learned potential PET-MAD choosing the steps (93 atoms): 1,185 s on 16 vCPUs (Intel Xeon).", "r²SCAN+rVV10 single point on a slab in our DFT code, with a search for lower electronic states, 2 runs (76 to 93 atoms): 123 to 149 s each on 16 vCPUs (AMD EPYC, Intel Xeon).", "optB88-vdW single point on a slab in our DFT code, with a search for lower electronic states, 2 runs (76 to 93 atoms): 37 to 45 s each on 16 vCPUs (AMD EPYC).", "RPBE single point on a slab in our DFT code, with a search for lower electronic states, 2 runs (76 to 93 atoms): 25 to 64 s each on 16 vCPUs (AMD EPYC, Intel Xeon).", "rev-vdW-DF2 force constants of an adsorbate by finite differences in our DFT code, 3 runs (93 atoms): 326 to 980 s each on 16 vCPUs (AMD EPYC, Intel Xeon)."]}